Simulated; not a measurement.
{"formula": "BaPdPuS3", "space_group": "P2_1/m", "property": "magnetic ordering temperature, exchange couplings and magnons", "method": {"name": "r²SCAN fit to collinear orders' energies, with a classical Monte Carlo", "program": "The DFT code and UppASD 6.0.2", "known_error": "Our tests had too few crystals with such spins to give its error."}, "notes": ["These values belong to the calculated collinear order, which may well not be the real one, and another order would have others.", "The couplings are from the energies of collinear orders, with the relaxed crystal held. 12 runs were made, in cells of up to 48 atoms. The k-meshes have 24 to 40 points.", "The Curie–Weiss temperature is much rougher than an ordering temperature, and can have the wrong sign where couplings compete.", "With the same couplings, quantum spins S would have mean-field and Curie–Weiss temperatures (S + 1)/S times as large as these classical ones.", "The remaining notes are on the crystal's structure and ground state.", "A partly filled 5f shell has several states in r²SCAN, and a calculation can end in one that is up to 0.1 eV per atom above the lowest, with another gap and another ranking of the magnetic orders. An order of the 5f electrons can distort a crystal far more here than it really does: in our tests it strained a cubic one by 3.5%.", "r²SCAN puts the filled 5f levels of plutonium too high and the empty ones too low, so the real gap may be much wider than r²SCAN's.", "r²SCAN can choose the wrong magnetic order, or give one to a crystal that really has none."], "caution": "Some of these results are doubtful; see the notes after them.", "structure": {"cell": {"a": 4.111, "b": 10.215, "c": 7.034, "beta": 106.57}, "sites": [["Ba", "2e", 0.2473, 0.25, 0.5125], ["Pd", "2e", 0.499, 0.25, 0.0641], ["Pu", "2a", 0, 0, 0], ["S", "2e", 0.9147, 0.25, 0.8634], ["S", "4f", 0.3683, 0.5517, 0.7339]], "relaxed_in": "r²SCAN", "starting_structure": "a calculated one from the Alexandria database"}, "values": {"neel_temperature_K": null}, "ground_state": {"method": "r²SCAN", "program": "dft", "energy_above_hull_meV_per_atom": 0, "magnetic_order": "antiferromagnetic", "kind_of_order_is_decided_in_this_method": false}, "notes_on_the_results": {"notes": ["The fit is too poor for any of the figures below to be given as a value. Such a misfit comes from couplings of more than two spins, from orbitals that are filled differently in different orders, or from longer couplings than could be fitted.", "They are fitted to E = −Σ J e·e over pairs of unit vectors, so a positive J favours parallel spins. There are 6 couplings, out to 8.2 Å, which take in those of longer bonds. Of the couplings, 4 are too small to tell from none, and taken as none. The fit misses the energies by 5.8 meV per spin, where those energies span 59 meV per spin. The spins are Pu 4.0 μB, by the orders' net moments. Spin–orbit coupling is left out, and the functional describes the f moments of Pu badly, so what follows may be far from the truth.", "The chief couplings in meV, each with the first atom's number of such neighbours: Pu–Pu +18.5 (2 at 5.11 Å), −8.0 (2 at 8.22 Å).", "All of one atom's couplings add up to: Pu +21.0 meV.", "Cooled in UppASD, the model ends in a spiral or canted state, 16 meV per spin below this order. That gain is 60.3% of the cooled state's energy. In that state the Pu–Pu pairs at 8.22 Å that are parallel in this order have a mean cosine of −1.00.", "In a classical Monte Carlo (UppASD) the cooled state orders at 82 K, against 205 K in mean field. That state isn't the collinear order that was calculated. In one direction its order has next to no stiffness, since its layers or chains are hardly coupled or since couplings cancel, and a lone layer or chain of such spins never quite orders. So the Monte Carlo's figure is only an estimate: the temperature at which the order spreads across the finite sample that was simulated, or across one of its layers. Whether and where the real crystal orders would depend on its anisotropy and on quantum fluctuations, which are left out. The Curie–Weiss temperature is +81 K for these classical spins.", "The remaining notes are on the crystal's structure and ground state.", "The crystal's relaxation began in space group Cmcm with 12 atoms in the primitive cell, and didn't keep that symmetry.", "The ground state's moments on plutonium are the spins alone, without the orbital moments that spin–orbit coupling brings. The real moments on plutonium, and their order, may be quite different, or they may vanish."]}, "run_times": {"this_property": ["r²SCAN single point, 11 runs (spin-polarised): from 90 s (24 atoms, 40 k-points) to 21 min (48 atoms, 24 k-points) on 16 vCPUs, summing to 92 min.", "r²SCAN single point (48 atoms, 24 k-points, spin-polarised): 14 min on 32 vCPUs (Intel Xeon).", "UppASD, classical Heisenberg Monte Carlo temperature scan with the model's ground state (4 spins and 8 couplings per cell, supercells of some thousands of spins): 55 s on 16 vCPUs (Intel Xeon).", "Together these used 32 vCPU-hours."]}}